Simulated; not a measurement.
{"formula": "Lu2TiO5", "space_group": "Pnma", "property": "electronic permittivity and Born charges", "method": {"name": "HSE06 perturbation theory, with the ions held, on the structure from r²SCAN", "program": "dft", "known_error": "In our tests of HSE06 on 19 crystals without moments, the electronic permittivity was typically 2% from the measured one, and at worst 35% too low."}, "notes": ["Those differ slightly, which adds to the error of any difference between the runs, and can by itself fail a check.", "The indices and the reflectance, at normal incidence, hold well below the gap and above the vibrations, and the polarisability is by Clausius and Mossotti's relation. A single permittivity is a mean over directions, and the single index and the reflectance follow from the mean electronic permittivity. The principal indices are listed lowest first, and the birefringence is their spread.", "Tensors have x along a and y in the plane of a and b, and a Born tensor is that of the atom at its site's listed position, with a row for each direction of the field. An element's sites are numbered in the structure's order.", "The structure's stability wasn't tested in HSE06.", "The remaining notes are on the crystal's structure and ground state.", "In a wide-gap oxide of Ti, V, Nb, Ta, Mo or W, the gap in r²SCAN is typically 0 to 15% below the measured edge of absorption, by our tests."], "caution": "Some of these results are doubtful; see the notes after them.", "values": {"electronic_permittivity": 3.96, "refractive_index": 1.99, "principal_refractive_indices": [1.976, 1.994, 2.0], "birefringence": 0.024, "reflectance_below_the_gap": 0.11, "electronic_polarisability_Å3_per_formula_unit": 12.1, "electronic_permittivity_tensor": [[3.9, 0, 0], [0, 3.98, 0], [0, 0, 4.0]], "born_charges_e": [{"site": "Lu1", "mean": 3.9, "tensor": [[4.06, 0, 0.11], [0, 3.7, 0], [-0.33, 0, 3.94]]}, {"site": "Lu2", "mean": 3.68, "tensor": [[3.74, 0, 0.27], [0, 3.74, 0], [-0.05, 0, 3.55]]}, {"site": "Ti", "mean": 4.48, "tensor": [[3.79, 0, 0.13], [0, 4.96, 0], [0.45, 0, 4.67]]}, {"site": "O1", "mean": -2.54, "tensor": [[-1.9, 0, -0.14], [0, -2.18, 0], [-0.36, 0, -3.53]]}, {"site": "O2", "mean": -2.49, "tensor": [[-2.14, 0, 0.37], [0, -2.28, 0], [0.38, 0, -3.04]]}, {"site": "O3", "mean": -2.43, "tensor": [[-1.61, 0, -0.08], [0, -3.87, 0], [0.09, 0, -1.81]]}, {"site": "O4", "mean": -2.39, "tensor": [[-2.45, 0, -0.06], [0, -2.28, 0], [-0.37, 0, -2.43]]}, {"site": "O5", "mean": -2.22, "tensor": [[-3.5, 0, 0.77], [0, -1.8, 0], [0.71, 0, -1.35]]}]}, "structure": {"cell": {"a": 10.167, "b": 3.612, "c": 11.136}, "sites": [["Lu", "4c", 0.1203, 0.25, 0.2249], ["Lu", "4c", 0.1354, 0.25, 0.556], ["Ti", "4c", 0.1692, 0.25, 0.883], ["O", "4c", 0.2246, 0.25, 0.0458], ["O", "4c", 0.2504, 0.25, 0.7295], ["O", "4c", 0.2635, 0.25, 0.3856], ["O", "4c", 0.4947, 0.25, 0.106], ["O", "4c", 0.4991, 0.25, 0.6523]], "relaxed_in": "r²SCAN", "starting_structure": "a calculated one from the Materials Project"}, "ground_state": {"method": "r²SCAN", "program": "dft", "energy_above_hull_meV_per_atom": 0, "magnetic_order": "none"}, "notes_on_the_results": {"notes": ["The field's k-mesh was a little too coarse. So HSE06's response is corrected by two thirds of the change that r²SCAN shows from that mesh to a converged one, since HSE06's electronic permittivity changed by about that share in our tests. Uncorrected, the mean electronic permittivity is 3.92.", "The remaining notes are on the crystal's structure and ground state.", "Learned potentials relaxed some other structures of this formula and put them higher, and DFT didn't calculate them, so one may still be lower."]}, "run_times": {"this_property": ["HSE06 single point (32 atoms, 6 k-points): 22 s on 16 vCPUs (AMD EPYC).", "HSE06 DFPT permittivity and Born charges with their ground state (32 atoms, 6 k-points): 21 min on 16 vCPUs (AMD EPYC).", "r²SCAN DFPT permittivity and Born charges with their ground state (32 atoms, 6 k-points): 2.4 min on 16 vCPUs (AMD EPYC).", "r²SCAN DFPT permittivity and Born charges with their ground state (32 atoms, 24 k-points, further k-points of its own for the field's response): 38 s on 16 vCPUs (AMD EPYC).", "Together these used 6.6 vCPU-hours."]}}